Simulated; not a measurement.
{"formula": "Cs3Mo2Cl9", "space_group": "P6_3/mmc", "property": "orbital make-up of the electronic states", "method": {"name": "r²SCAN+U+rVV10 (U = 2.7 eV on Mo), with Löwdin's projections of the states", "program": "our DFT code", "known_error": "In our tests on eleven compounds of Cr to Ni, VASP's U, which acts on other orbitals than our DFT code's, gave the d states 1 to 9 points more of the valence edge, in one made the lowest empty state another band's, and moved the d states' centre up by up to 0.4 eV and the anion's p down by up to 0.6 in the five where those were compared, while another choice of orbitals often changes a share by 10 to 60% of itself."}, "notes": ["Our DFT code projects the states on free atoms' orbitals, made orthogonal by Löwdin's method, and our own script averages over energy, so counts and shares are approximate.", "A shell's centre is the mean energy of the middle 80% of its filled states, over all its element's atoms, and its marks are the means around their 10% and 90% points. Its count includes its share of the bonds, so a formally empty shell has one too.", "Energies are from the valence-band top, and states are counted down to −17 eV. A shell may have gaps between its marks, so its centre is a mean and needn't be a level. Weight in a distant band can pull a mark far out, and the centre too.", "The U lowers the filled states of the shell that it acts on and raises the empty ones, so these figures depend on its size.", "The shares of the highest filled and the lowest empty state are means over any states that are degenerate with them. Those within 0.3 eV can differ, since a flatter band nearby can outweigh that state.", "The rest of the states lies in shells that aren't named, such as most elements' outer s, or in no orbital, as between the atoms. Most metals' empty p shells aren't projected on, so their neighbours' counts and shares take in part of that weight.", "The empty d shell of Cs isn't projected on, so the other atoms' shares take in part of that weight.", "These states are calculated without spin–orbit coupling, which would split Cs 5p.", "The remaining notes are on the crystal's structure and ground state.", "r²SCAN+U+rVV10 can choose the wrong magnetic order, or give one to a crystal that really has none."], "caution": "The crystal's structure or ground state is in some doubt; see the notes after the results.", "structure": {"cell": {"a": 7.224, "c": 18.09}, "sites": [["Cs", "2b", 0, 0, 0.25], ["Cs", "4f", "1/3", "2/3", 0.0744], ["Mo", "4f", "1/3", "2/3", 0.662], ["Cl", "6h", 0.5073, 0.0146, 0.25], ["Cl", "12k", 0.1724, 0.3448, 0.5891]], "relaxed_in": "r²SCAN+U+rVV10 (U = 2.7 eV on Mo)", "starting_structure": "a measured one from the Crystallography Open Database"}, "values": {"filled_shells": {"Cs 5p": {"electrons_per_atom": 6.0, "centre_eV": -6.55, "lower_mark_eV": -6.7, "upper_mark_eV": -6.1}, "Mo 4d": {"electrons_per_atom": 4.6, "centre_eV": -2.58, "lower_mark_eV": null, "upper_mark_eV": -0.2}, "Cl 3p": {"electrons_per_atom": 5.5, "centre_eV": -2.19, "lower_mark_eV": -4.0, "upper_mark_eV": -0.8}}, "shares_within_0.3_eV_of_the_valence_band_top_percent": {"Cl 3p": 55, "Mo 4d": 42, "the rest": 3}, "shares_within_0.3_eV_of_the_conduction_band_bottom_percent": {"Mo 4d": 64, "Cl 3p": 27, "the rest": 9}, "shares_of_the_highest_filled_state_percent": {"Cl 3p": 58, "Mo 4d": 40, "the rest": 1}, "shares_of_the_lowest_empty_state_percent": {"Mo 4d": 63, "Cl 3p": 26, "the rest": 11}}, "ground_state": {"method": "r²SCAN+U+rVV10", "program": "our DFT code", "energy_above_hull_meV_per_atom": 0, "magnetic_order": "antiferromagnetic"}, "notes_on_the_results": {"notes": ["Part of Mo 4d lies far down, among the s bands, which pull its lower mark down to −6.4 eV, so that isn't given as a value.", "The highest energy at which Cs 5p holds most of the states is −6.36 eV, and the next band begins 1.45 eV above that.", "The remaining notes are on the crystal's structure and ground state.", "The gap in r²SCAN+U+rVV10 may be too narrow, but a U on Mo or W can also open a gap in a crystal that is really a metal.", "A U works against bonds between atoms of Mo or W, and favours moments in their place: in our tests with r²SCAN, it removed the pairs of MoO₂'s measured structure, and took the real La₂Mo₂O₇ from 9 to 67 meV per atom above the hull. Here such atoms have moments and lie near enough to bond, so those moments, the structure and any gap may be false, and the crystal may seem more stable than it is."]}, "run_times": {"this_property": ["Our DFT code, r²SCAN+U+rVV10 single point with density of states (56 atoms, 36 k-points, 120-point k-mesh for the density of states, spin-polarised): 3.1 min on 32 vCPUs (AMD EPYC)."]}}